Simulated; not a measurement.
{"formula": "Si2SeS3", "space_group": "Cm", "property": "doping limits", "method": {"name": "r²SCAN+rVV10 supercells of the charged native defects, at one k-point, corrected for their size, and set against HSE06's band edges", "program": "VASP 6.6.1, with our DFT code for the band edges and the permittivity, and pydefect 0.10.1 for the correction", "known_error": "Where two crystals' limits differed by 0.75 eV or more, the one with the lower value had reached the higher measured carrier density in 26 of 26 p-type pairs, mostly against three oxides, and 36 of 47 n-type ones, and in wide gaps the limits can be too hopeful by 0.7 eV or more."}, "notes": ["The limits are from vacancies of Si, Se and S; interstitial Si, Se and S; the antisites S on Si, Se on Si, Si on S and Si on Se. Net charges are in brackets, with any spin. With its electrons paired, each is taken at its usual charges. Unpaired electrons are tried where one of those states has a level for them. A listed state needn't be the defect's stable one anywhere in the gap, and at a high charge may include carriers that the host traps beside it. The supercell has 48 atoms, and its images lie 11.2 Å apart. There, at one mean-value k-point, away from Γ, VASP relaxed 30 defect structures with PBEsol, and then, with r²SCAN+rVV10, each defect's best at each charge that it held. A relaxation stops, often at its first step in the second functional, once it is predicted to gain under 4 meV more in the first or 8 meV in the second, and that gain is counted. One that runs out of steps may have up to 50 meV left. The size correction (after Kumagai and Oba) uses a static permittivity of 3.7 to 8.0 by axis.", "A limit is the Fermi level at which the first of these native defects costs nothing, and says nothing of whether a dopant dissolves or is shallow.", "The remaining notes are on the crystal's structure and ground state.", "The gap in r²SCAN+rVV10 is typically 20 to 30% too narrow, by our tests."], "structure": {"cell": {"a": 11.173, "b": 5.597, "c": 5.618, "beta": 119.97}, "sites": [["Si", "4b", 0, 0.2472, 0], ["Se", "2a", 0.3722, 0, 0.6461], ["S", "2a", 0.1181, 0, 0.9115], ["S", "2a", 0.6164, 0, 0.3186], ["S", "2a", 0.8865, 0, 0.1012]], "relaxed_in": "r²SCAN+rVV10", "starting_structure": "a calculated one from the Open Quantum Materials Database"}, "values": {"host_band_gap_eV": 3.49, "p_type_limit_above_valence_band_eV": null, "n_type_limit_below_conduction_band_eV": null, "growth_for_these_limits": "the best for each doping"}, "ground_state": {"method": "r²SCAN+rVV10", "program": "our DFT code", "energy_above_hull_meV_per_atom": 13, "magnetic_order": "none"}, "notes_on_the_results": {"notes": ["Aligned by the mean electrostatic potential, HSE06's valence-band top lies 0.41 eV below r²SCAN+rVV10's, and its conduction-band bottom 0.29 eV above r²SCAN+rVV10's, whose gap is 2.79 eV with the supercell's settings. HSE06 can make a gap this wide too narrow, and both limits too hopeful. In our tests the limits were up to 0.7 eV too hopeful in main-group oxides and nitrides, and the gaps fell shortest in salts, while those of titanates and a tantalate were about right. The chemical potentials are bounded by the crystal's competing phases, calculated in our DFT code with r²SCAN+rVV10 at 0 K. Any lower form of its own formula is ignored. These energies put the crystal 13 meV per atom above its competing phases of other formulas, which is within the functional's error, so it is taken as level with them, which narrows the chemical potentials' range or fixes them.", "p-type limit: not settled, since the whole cell rearranged around one form of interstitial Si (4+) and S on Si (2+), which might pin first. The structures that did settle put it at −1.08 eV or more, counted from the valence-band top into the gap. Only with the Fermi level at that value would interstitial Si (3+, spin 1/2) cost nothing. This is with chemical potentials, counted from the elements at 0 K, of −1.51 eV for Si, 0.00 eV for Se and −0.37 eV for S, in equilibrium with elemental Se, solid SiS₂ from the Materials Project and solid SiSe₂ (structure by analogy). The limit depends on how stable solid SiSe₂ really is, for which only a predicted structure was used.", "In that growth, with the Fermi level at the valence-band top, the formation energies, in the order in which the donors would pin it, are 3.25 eV for interstitial Si (3+, spin 1/2), 4.72 eV for interstitial Si (4+), 3.30 eV for the S vacancy (2+) and 2.31 eV for Se on Si (+, spin 1/2). Where a defect costs more at a greater charge, by these energies it never takes that charge with the Fermi level in the gap. Interstitial Si (3+, spin 1/2) has 5 S at 2.47 to 2.79 Å and 1 Se at 2.55 Å, and 2 S atoms have moved 0.7 to 0.8 Å towards it.", "n-type limit: not settled, since the whole cell rearranged around the Si vacancy (3−), interstitial S (2−) and interstitial Se (2−), which might pin first. The structures that did settle put it at −0.87 eV or more, counted from the conduction-band bottom into the gap. Only with the Fermi level at that value would the S vacancy (2−) and the Si vacancy (4−) cost nothing. This is with chemical potentials, counted from the elements at 0 K, of −0.17 eV for Si, −0.67 eV for Se and −1.05 eV for S, in equilibrium with solid SiS₂ from the Materials Project and solid SiSe₂ (structure by analogy).", "In that growth, with the Fermi level at the conduction-band bottom, the formation energies, in the order in which the acceptors would pin it, are 1.74 eV for the S vacancy (2−), 3.47 eV for the Si vacancy (4−), 1.85 eV for Si on S (2−), 1.90 eV for the Se vacancy (2−), 2.00 eV for Si on Se (2−), 1.30 eV for the S vacancy (−, spin 1/2), 1.42 eV for the Se vacancy (−, spin 1/2), 1.52 eV for Si on S (−, spin 1/2) and 1.62 eV for Si on Se (−, spin 1/2). Where a defect costs more at a greater charge, by these energies it never takes that charge with the Fermi level in the gap. Around the S vacancy (2−), its 2 nearest Si (at first 2.14 Å away) move about 0.45 Å inwards.", "The S vacancy (+), the Se vacancy (2+), the Se vacancy (+) and Se on Si (2+) are left out, since each doesn't hold that charge here, and takes electrons from the valence band or from distant atoms. Whether a defect holds a charge was tested only in PBEsol or r²SCAN, so a state that is left out might be held with the Fermi level between r²SCAN's band edge and HSE06's. A hole or an electron in a wide orbital that is made of a band's own states is taken to move with that band's edge from r²SCAN to HSE06. The formation energies above include that change, which is 0.82 eV for the S vacancy (2+)."]}, "run_times": {"this_property": ["Our DFT code, r²SCAN single point, 2 runs (6 atoms): 8 s (4×4×4 k-mesh) and 14 s (245 k-points) on 4 vCPUs (AMD EPYC).", "Our DFT code, r²SCAN single point with band energies, 4 runs (6 atoms): from 8 s (4×4×4 k-mesh, bands at 10 k-points) to 18 s (4×4×4 k-mesh, bands at 132 k-points) on 4 vCPUs (AMD EPYC), summing to 46 s.", "Our DFT code, HSE06 single point with band energies (6 atoms, 4×4×4 k-mesh, bands at 2 k-points): 34 s on 16 vCPUs (AMD EPYC).", "Our DFT code, r²SCAN DFPT Γ-point phonons, permittivity and Born charges with their ground state (6 atoms, 4×4×4 k-mesh, further k-points of its own for the field's response): 16 s on 16 vCPUs (AMD EPYC).", "pydefect, finite-size charge corrections, 43 runs: 2 to 4 s each on 4 vCPUs, summing to 92 s.", "Our DFT code, r²SCAN DFPT permittivity and Born charges with their ground state (6 atoms, 4×4×4 k-mesh, further k-points of its own for the field's response): 12 s on 16 vCPUs (AMD EPYC).", "Our DFT code, RPA@r²SCAN dielectric matrix at one q-point with its ground state (6 atoms, 4 k-points, 635 empty bands, 150 eV screening cutoff): 9 s on 16 vCPUs (AMD EPYC).", "Our DFT code, DD-RSH-CAM single point (6 atoms, 4×4×4 k-mesh): 35 s on 16 vCPUs (AMD EPYC).", "Our DFT code, DD-RSH-CAM's screened stand-in single point with band energies (6 atoms, 4×4×4 k-mesh, bands at 2 k-points): 52 s on 16 vCPUs (AMD EPYC).", "Its runs, timed or not, include those on the perfect crystal, and any on an element, but not those behind its hull of competing phases."]}}